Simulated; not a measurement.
{"formula": "Zn2GeSiN4", "space_group": "I-4", "property": "shifts of the vibrations at Γ with pressure", "method": {"name": "harmonic modes at Γ, from force constants by perturbation theory in r²SCAN, in cells with 2% less and more volume, with the shape and atoms relaxed", "program": "The DFT code, with our own scripts for the modes and their slopes", "known_error": "In our tests on 14 insulators without moments, half of 62 measured slopes, all under 10 cm⁻¹ per GPa, were met within 0.4, and nine in ten within 1.1."}, "notes": ["A Grüneisen parameter is −d ln ν/d ln V, and a slope is that times the frequency over the bulk modulus, both at zero pressure and 0 K.", "Polar modes are taken at their transverse frequencies.", "In our tests, two codes' Grüneisen parameters differed by up to 0.15 for lines above 170 cm⁻¹, and mostly by up to 0.4 for those from 90 to 150, and none under 90 was compared.", "The remaining notes are on the crystal's structure and ground state.", "The gap in r²SCAN is typically 20 to 30% too narrow, by our tests."], "structure": {"cell": {"a": 4.496, "c": 8.515}, "sites": [["Zn", "2a", 0, 0, 0], ["Zn", "2c", 0, 0.5, 0.25], ["Ge", "2b", 0, 0, 0.5], ["Si", "2d", 0, 0.5, 0.75], ["N", "8g", 0.2059, 0.2607, 0.6299]], "relaxed_in": "r²SCAN", "starting_structure": "a calculated one from the Open Quantum Materials Database"}, "values": {"highest_mode_slope_cm-1_per_GPa": 4.6, "highest_mode_gruneisen_parameter": 1.11, "least_gruneisen_parameter_of_modes_from_50_cm-1": 0.54, "modes": [{"frequency_cm-1": 178, "symmetry": "E", "allowed_in": "Raman and infrared", "gruneisen_parameter": 0.54, "slope_cm-1_per_GPa": 0.5, "kinetic_energy_and_motion": "Zn 90%"}, {"frequency_cm-1": 181, "symmetry": "B", "allowed_in": "Raman and infrared", "gruneisen_parameter": 1.07, "slope_cm-1_per_GPa": 1.0, "kinetic_energy_and_motion": "Zn 89%"}, {"frequency_cm-1": 202, "symmetry": "B", "allowed_in": "Raman and infrared", "gruneisen_parameter": 1.19, "slope_cm-1_per_GPa": 1.2, "kinetic_energy_and_motion": "Zn 57%, Ge 26%"}, {"frequency_cm-1": 249, "symmetry": "E", "allowed_in": "Raman and infrared", "gruneisen_parameter": 1.28, "slope_cm-1_per_GPa": 1.6, "kinetic_energy_and_motion": "Zn 49%, Ge 40%"}, {"frequency_cm-1": 387, "symmetry": "E", "allowed_in": "Raman and infrared", "gruneisen_parameter": 1.03, "slope_cm-1_per_GPa": 2.0, "kinetic_energy_and_motion": "Si 37%, N 30%, Ge 22%"}, {"frequency_cm-1": 442, "symmetry": "B", "allowed_in": "Raman and infrared", "gruneisen_parameter": 1.1, "slope_cm-1_per_GPa": 2.4, "kinetic_energy_and_motion": "N 40%, Ge 33%, Si 20%"}, {"frequency_cm-1": 495, "symmetry": "E", "allowed_in": "Raman and infrared", "gruneisen_parameter": 1.48, "slope_cm-1_per_GPa": 3.6, "kinetic_energy_and_motion": "N 89%"}, {"frequency_cm-1": 560, "symmetry": "B", "allowed_in": "Raman and infrared", "gruneisen_parameter": 0.8, "slope_cm-1_per_GPa": 2.2, "kinetic_energy_and_motion": "N 61%, Si 37%"}, {"frequency_cm-1": 582, "symmetry": "A", "allowed_in": "Raman", "gruneisen_parameter": 1.22, "slope_cm-1_per_GPa": 3.5, "kinetic_energy_and_motion": "N 100%"}, {"frequency_cm-1": 635, "symmetry": "A", "allowed_in": "Raman", "gruneisen_parameter": 1.38, "slope_cm-1_per_GPa": 4.3, "kinetic_energy_and_motion": "N 100%"}, {"frequency_cm-1": 647, "symmetry": "E", "allowed_in": "Raman and infrared", "gruneisen_parameter": 1.2, "slope_cm-1_per_GPa": 3.8, "kinetic_energy_and_motion": "N 71%, Si 21%; stretches Ge–N"}, {"frequency_cm-1": 689, "symmetry": "B", "allowed_in": "Raman and infrared", "gruneisen_parameter": 1.35, "slope_cm-1_per_GPa": 4.6, "kinetic_energy_and_motion": "N 93%; stretches Ge–N"}, {"frequency_cm-1": 819, "symmetry": "E", "allowed_in": "Raman and infrared", "gruneisen_parameter": 1.32, "slope_cm-1_per_GPa": 5.3, "kinetic_energy_and_motion": "N 78%, Si 21%; stretches Si–N"}, {"frequency_cm-1": 833, "symmetry": "B", "allowed_in": "Raman and infrared", "gruneisen_parameter": 1.27, "slope_cm-1_per_GPa": 5.2, "kinetic_energy_and_motion": "N 78%, Si 21%; stretches Si–N"}, {"frequency_cm-1": 835, "symmetry": "A", "allowed_in": "Raman", "gruneisen_parameter": 1.11, "slope_cm-1_per_GPa": 4.6, "kinetic_energy_and_motion": "N 100%; stretches Si–N and Ge–N"}], "bulk_modulus_GPa": 202, "percent_change_of_axes_for_1_percent_of_volume": {"a": 0.34, "c": 0.32}}, "ground_state": {"method": "r²SCAN", "program": "dft", "energy_above_hull_meV_per_atom": 9, "magnetic_order": "none"}, "notes_on_the_results": {"notes": ["A separate calculation of its harmonic spectrum, by frozen waves, found no imaginary mode at its own wavevectors."]}, "run_times": {"this_property": ["r²SCAN relaxation in a fixed cell, 5 runs (8 atoms, 432 k-points): from 5 s (1 step) to 9 s (3 steps) on 16 vCPUs (AMD EPYC), summing to 36 s.", "r²SCAN DFPT Γ-point phonons with their ground state, 3 runs (8 atoms, 5×5×5 k-mesh): 11 to 12 s each on 16 vCPUs (AMD EPYC), summing to 34 s.", "Together these used 19 vCPU-minutes."]}}